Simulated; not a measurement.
{"formula": "LaS2", "space_group": "Pnma", "property": "lattice thermal conductivity", "of": {"temperature_K": 600}, "method": {"name": "the phonons' Boltzmann equation with three-phonon, four-phonon and isotope scattering, and wave-like tunnelling between branches, on forces from r²SCAN", "program": "The DFT code, phono3py 4.13 and FourPhonon 1.3, with our own scripts for the force constants", "known_error": "In our test of r²SCAN near 300 K on 7 crystals with such strongly damped phonons, it was typically a factor of 1.4 from the measured value, and mostly too low."}, "notes": ["The conductivity is a mean over directions, for the perfect lattice as it is at 0 K, whether or not that survives to this temperature.", "The force constants were fitted to the forces in 58 randomly displaced supercells, with Born charges found by perturbation theory with r²SCAN.", "The strongest bonds set the cubic forces' share, which says little of a loosely held atom.", "The carriers' medians are weighted by the heat that each mode carries, and that of the free path needn't be the product of the other two. These medians follow whichever modes still carry the heat, so more scattering can raise them.", "Branches are counted from the lowest at each wavevector.", "The phonons' mesh has 273 wavevectors, and a listed mode's share of the heat is that of all its equivalent wavevectors together. The modes nearest Γ also stand for the longer waves that the mesh misses, so their shares, and those of the lowest frequencies, depend on the mesh.", "Tunnelling between branches is in the conductivity, and is left out of the shares of the heat and of the medians.", "The grains' walls are taken to scatter every phonon. The values by axis within one grain have the bulk crystal's tunnelling.", "An element's sites are numbered in the order in which the structure lists them.", "Wavevectors q are in the reciprocal axes of the conventional cell."], "caution": "Some of these results are doubtful; see the notes after them.", "values": {"conductivity_W_per_m_K": 1.5, "conductivity_by_axis_W_per_m_K": {"a": 1.6, "b": 1.3, "c": 1.6}, "isotopically_pure_conductivity_W_per_m_K": 1.5, "conductivity_in_100_nm_grains_W_per_m_K": 1.3, "conductivity_by_axis_within_one_100_nm_grain_W_per_m_K": {"a": 1.3, "b": 1.1, "c": 1.4}, "frequency_below_which_heat_is_carried_in_100_nm_grains_cm-1": {"50%": 61, "90%": 141}, "percent_of_heat_by_the_lowest_three_branches_in_100_nm_grains": 44, "lattice_thermal_diffusivity_mm2_per_s": 0.85, "isochoric_heat_capacity_MJ_per_m3_K": 1.74, "heat_carriers": {"median_free_path_nm": 9.9, "median_speed_km_per_s": 2.6, "median_lifetime_ps": 4.0, "percent_of_heat_capacity_that_carries_half_the_heat": 1.1}, "frequency_below_which_heat_is_carried_cm-1": {"50%": 53, "90%": 133}, "percent_of_heat_by_frequency_cm-1": {"0 to 40": 34, "40 to 60": 23, "60 to 80": 14, "80 to 100": 9, "100 to 120": 6, "120 to 140": 5, "140 to 160": 2, "160 to 180": 1, "180 to 200": 1, "over 200": 5}, "percent_of_heat_by_branch": {"1": 17, "2": 20, "3": 12, "4": 6, "5": 11, "6": 2, "7 to 72": 31}, "modes_that_carry_the_most_heat": [{"branch": 3, "at": "q = (1/7, 0, 0)", "equivalent_wavevectors": 2, "frequency_cm-1": 30, "speed_km_per_s": 5.0, "lifetime_ps": 20, "percent_of_heat": 3.6}, {"branch": 3, "at": "q = (0, 0, 1/13)", "equivalent_wavevectors": 2, "frequency_cm-1": 30, "speed_km_per_s": 4.8, "lifetime_ps": 14, "percent_of_heat": 2.5}, {"branch": 2, "at": "q = (1/7, 0, 1/13)", "equivalent_wavevectors": 4, "frequency_cm-1": 24, "speed_km_per_s": 2.9, "lifetime_ps": 23, "percent_of_heat": 2.5}, {"branch": 5, "at": "q = (0, 1/3, 1/13)", "equivalent_wavevectors": 4, "frequency_cm-1": 46, "speed_km_per_s": 4.8, "lifetime_ps": 7.2, "percent_of_heat": 2.4}, {"branch": 2, "at": "q = (1/7, 1/3, 0)", "equivalent_wavevectors": 4, "frequency_cm-1": 28, "speed_km_per_s": 3.0, "lifetime_ps": 17, "percent_of_heat": 2.3}, {"branch": 5, "at": "q = (1/7, 1/3, 0)", "equivalent_wavevectors": 4, "frequency_cm-1": 45, "speed_km_per_s": 4.4, "lifetime_ps": 7.9, "percent_of_heat": 2.2}, {"branch": 1, "at": "q = (1/7, 1/3, 1/13)", "equivalent_wavevectors": 8, "frequency_cm-1": 30, "speed_km_per_s": 2.7, "lifetime_ps": 12, "percent_of_heat": 2.2}, {"branch": 5, "at": "q = (1/7, 1/3, 1/13)", "equivalent_wavevectors": 8, "frequency_cm-1": 53, "speed_km_per_s": 4.4, "lifetime_ps": 4.0, "percent_of_heat": 2.0}], "heat_capacity_weighted_anharmonic_linewidth_percent_of_frequency": 4.1, "cubic_forces_at_classical_thermal_displacements_percent_of_harmonic": 24, "four_phonon_percent_of_heat_carrying_phonons_scattering": 9, "tunnelling_percent_of_conductivity": 17}, "structure": {"cell": {"a": 8.183, "b": 16.423, "c": 4.165}, "sites": [["La", "8d", 0.13, 0.1117, 0.216], ["S", "4c", 0.0995, 0.25, 0.6592], ["S", "4c", 0.3939, 0.25, 0.143], ["S", "8d", 0.1255, 0.5672, 0.2378]], "relaxed_in": "r²SCAN", "starting_structure": "a measured one from the Crystallography Open Database"}, "ground_state": {"method": "r²SCAN", "program": "dft", "energy_above_hull_meV_per_atom": 0, "magnetic_order": "none"}, "notes_on_the_results": {"notes": ["The conductivity would be 9% higher without four-phonon scattering, and unchanged in the relaxation-time approximation.", "Our own correction for the longest sound waves, which phono3py's mesh samples poorly, gives 11% of the conductivity.", "Tunnelling isn't calculated again for the mean values without four-phonon scattering, with one isotope of each element and in grains, but is held at 0.25 W/(m K).", "By the fitted force constants, the lowest optical mode at Γ is 46 cm⁻¹, moving the atoms mostly along c, with 83% of its kinetic energy on La and 17% on S (16% on S3); and the lowest mode of the waves that double the cell, at q = (0, 1/2, 0), is 27 cm⁻¹, moving the atoms mostly along c, with 71% of its kinetic energy on La and 29% on S (15% on S3). Under 40 cm⁻¹ the fit can be off by tens of cm⁻¹, and can hide a weak instability.", "At 600 K its phonons are strongly damped. Heat then also shifts their frequencies, which is left out, and can change the value by a third or more.", "A separate calculation of its harmonic spectrum, by frozen waves, found no imaginary mode at its own wavevectors.", "The remaining notes are on the crystal's structure and ground state.", "At its size, the gap in r²SCAN is typically 20 to 40% too narrow, by our tests, and can be under half the real one."]}, "run_times": {"this_property": ["Drawing of randomly displaced supercells: 2 s on 4 vCPUs (AMD EPYC).", "r²SCAN single point, 62 runs: from 13 s (72 atoms, 4 k-points) to 94 s (120 atoms, 2×2×2 k-mesh) on 16 vCPUs, summing to 31 min.", "r²SCAN DFPT permittivity and Born charges with their ground state (24 atoms, 40 k-points, further k-points of its own for the field's response): 1.9 min on 16 vCPUs (AMD EPYC).", "phono3py and FourPhonon, phonon Boltzmann transport with three-phonon scattering and randomly sampled four-phonon processes, after a fit of force constants to given forces (24 atoms, 273 three-phonon q-points): 4.9 min on 16 vCPUs (AMD EPYC).", "Together these used 10 vCPU-hours."]}}